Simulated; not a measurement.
{"formula": "PaBr4", "space_group": "I4_1/amd", "property": "electronic permittivity and Born charges", "method": {"name": "HSE06 perturbation theory, with the ions held, on the structure from r²SCAN+rVV10, in its magnetic order", "program": "dft", "known_error": "In our tests of HSE06 on 15 magnetic insulators, beside four in which it gave no value or didn't finish, the electronic permittivity was typically 6% from the measured one, and no crystal's mean error was much over 10%, except in two compounds of Eu, whose values were 20 and 51% too high."}, "notes": ["The indices and the reflectance, at normal incidence, hold well below the gap and above the vibrations, and the polarisability is by Clausius and Mossotti's relation. A single permittivity is a mean over directions, and the single index and the reflectance follow from the mean electronic permittivity. The principal indices are listed lowest first, and the birefringence is their spread.", "Tensors have x along a and y in the plane of a and b, and a Born tensor is that of the atom at its site's listed position, with a row for each direction of the field.", "The structure's stability wasn't tested in HSE06.", "The values leave out spin–orbit coupling.", "The remaining notes are on the crystal's structure and ground state.", "Few compounds of Pa have been made, so a missing competing phase is likelier than usual.", "A partly filled 5f shell has several states in r²SCAN, and a calculation can end in one that is up to 0.1 eV per atom above the lowest, with another gap and another ranking of the magnetic orders.", "r²SCAN puts the filled 5f levels of protactinium too high and the empty ones too low, so the real gap may be much wider than r²SCAN's, as it was by 1.5 to 2 eV in our tests of three dioxides.", "With spin–orbit coupling a gap in r²SCAN+rVV10 is usually too narrow, so it needn't be nearer the real one than the gap without.", "r²SCAN+rVV10 can choose the wrong magnetic order, or give one to a crystal that really has none."], "caution": "Some of these results are doubtful; see the notes after them.", "structure": {"origin_choice": 2, "cell": {"a": 8.846, "c": 7.978}, "sites": [["Pa", "4a", 0, 0.75, 0.125], ["Br", "16h", 0, 0.0621, 0.2012]], "relaxed_in": "r²SCAN+rVV10", "starting_structure": "a measured one from the Crystallography Open Database"}, "values": {"electronic_permittivity": 4.39, "refractive_index": 2.1, "principal_refractive_indices": [1.994, 2.146, 2.146], "birefringence": 0.152, "reflectance_below_the_gap": 0.125, "electronic_polarisability_Å3_per_formula_unit": 19.8, "electronic_permittivity_tensor": [[4.6, 0, 0], [0, 4.6, 0], [0, 0, 3.97]], "born_charges_e": [{"site": "Pa", "mean": 5.38, "tensor": [[6.14, 0, 0], [0, 6.14, 0], [0, 0, 3.87]]}, {"site": "Br", "mean": -1.35, "tensor": [[-0.42, 0, 0], [0, -2.65, 0.41], [0, 0.47, -0.97]]}]}, "ground_state": {"method": "r²SCAN+rVV10", "program": "dft", "energy_above_hull_meV_per_atom": 0, "magnetic_order": "antiferromagnetic"}, "notes_on_the_results": {"notes": ["Where the gap without exact exchange is narrow or closed, as it is here, HSE06's electronic permittivity can be far off.", "The remaining notes are on the crystal's structure and ground state.", "The ground state's moments on protactinium are the spins alone, without the orbital moments that spin–orbit coupling brings. The real moments on protactinium, and their order, may be quite different, or they may vanish."]}, "run_times": {"this_property": ["HSE06 single point (10 atoms, 3×3×3 k-mesh, spin-polarised): 84 s on 16 vCPUs (AMD EPYC).", "HSE06 DFPT permittivity and Born charges with their ground state (10 atoms, 3×3×3 k-mesh, spin-polarised): 8.6 min on 32 vCPUs (AMD EPYC).", "Together these used 5.0 vCPU-hours."]}}